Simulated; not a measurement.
{"formula": "Sr5La", "space_group": "Amm2", "property": "Bader charges", "method": {"name": "r²SCAN, with Bader's analysis of the density", "program": "our DFT code", "known_error": "In our tests on over 100 crystals, our DFT code's and VASP's mean charges of an element differed by 0.01 e in the median, and by about 0.3 e at most, in perchlorates, where our DFT code's match a calculation with all the electrons."}, "notes": ["Sites are numbered by element in the order of the structure's list, and are given only where an element's atoms differ by 0.05 e or more.", "A Bader charge is not an oxidation state: in a salt it's usually smaller, and in an alloy it also counts how the atoms share the space.", "Our own script averages the atoms' charges, and gives any maximum of the density on a bond between two like atoms of a non-metal or metalloid to those atoms.", "The remaining notes are on the crystal's structure and ground state.", "r²SCAN can give a metal moments that are too large, or that the real one lacks, and can choose the wrong order."], "caution": "Some of these results are doubtful; see the notes after them.", "structure": {"cell": {"a": 6.871, "b": 4.193, "c": 22.06}, "sites": [["Sr", "2a", 0, 0, 0], ["Sr", "2a", 0, 0, 0.3284], ["Sr", "2a", 0, 0, 0.6576], ["Sr", "2b", 0.5, 0, 0.4432], ["Sr", "2b", 0.5, 0, 0.7682], ["La", "2b", 0.5, 0, 0.1061]], "relaxed_in": "r²SCAN", "starting_structure": "a calculated one from the Alexandria database"}, "values": {"mean_charges_e": null}, "ground_state": {"method": "r²SCAN", "program": "our DFT code", "energy_above_hull_meV_per_atom": 57, "magnetic_order": "antiferromagnetic"}, "notes_on_the_results": {"notes": ["A run for this analysis departs from the ground state's: a moment differs by 0.94 μB. So one of the two isn't converged, or they are in different states. For that reason its figures, which follow, don't count as the crystal's values.", "Bader charges, in e, as each element's mean: Sr +0.34 and La −1.71.", "Where an element's atoms differ, their charges by site are: Sr1 +0.46, Sr2 −0.28, Sr3 +0.73, Sr4 +0.59 and Sr5 +0.22.", "The atoms' regions have mean volumes, in Å³, of: Sr 46.1 and La 87.4."]}, "run_times": {"this_property": ["Our DFT code, r²SCAN single point with Bader charges (12 atoms, 144 k-points, spin-polarised): 6.3 min on 16 vCPUs (AMD EPYC)."]}}